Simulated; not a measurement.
{"formula": "PuSi2", "space_group": "I4_1/amd", "property": "electric field gradients and quadrupole couplings", "method": {"name": "r²SCAN", "program": "dft", "known_error": "In our tests on 74 crystals, none a known magnet or with a U, 83 quadrupole couplings lay typically 10% from the measured ones, but small ones can be far off, and in four salts with nearly degenerate d orbitals Fe's Mössbauer splittings were mostly 1.6 to 3 times too large."}, "notes": ["The gradients are for atoms at rest. Vzz is the tensor's principal value of largest size.", "Spin–orbit coupling is left out, which can move the gradients at and beside Pu. In our tests it moved some heavy elements' by next to nothing, and Bi's in Bi₂Se₃ by over half.", "The remaining notes are on the crystal's structure and ground state.", "A real form can lie above another if it is made at high pressure or temperature. DFT can also misrank two forms, as r²SCAN puts rutile above anatase, and hcp Co above bcc.", "A partly filled 5f shell has several states in r²SCAN, and a calculation can end in one that is up to 0.1 eV per atom above the lowest, with another gap and another ranking of the magnetic orders. In our tests, r²SCAN's volumes for metals with moments on plutonium ran from 6% too small to 10% too large.", "The ground state's moments on plutonium are the spins alone, without the orbital moments that spin–orbit coupling brings. The real moments on plutonium, and their order, may be quite different, and in many such metals they vanish.", "DFT can miss strong correlation in the 5f bands of plutonium, so the real states at the Fermi level may be quite different.", "r²SCAN can give a metal moments that are too large, or that the real one lacks, and can choose the wrong order."], "caution": "The crystal's structure or ground state is in some doubt; see the notes after the results.", "values": {"sites": {"Pu": {"Vzz_1e21_V_per_m2": null}, "Si": {"Vzz_1e21_V_per_m2": -2.42, "asymmetry": 0.1, "Vzz_axis": "at right angles to c"}}}, "structure": {"origin_choice": 2, "cell": {"a": 4.029, "c": 13.968}, "sites": [["Pu", "4a", 0, 0.75, 0.125], ["Si", "8e", 0, 0.25, 0.292]], "relaxed_in": "r²SCAN", "starting_structure": "a measured one from the Crystallography Open Database"}, "ground_state": {"method": "r²SCAN", "program": "dft", "energy_above_hull_meV_per_atom": 21, "magnetic_order": "antiferromagnetic"}, "notes_on_the_results": {"notes": ["In 10²¹ V/m², Vzz comes out as +16.3 (asymmetry 0.25) at Pu. That isn't given as a value, since the f shell may be partly filled, and this calculation can't be relied on for which of its orbitals are filled.", "Among the atoms of Si, Vzz lies along 2 different directions.", "By Löwdin's projections, Si's p orbital along the axis of Vzz holds 1.03 electrons, and the two across it 0.86 each on average. These counts move charge from anions to cations, so they compare only between sites with like neighbours, and to about 0.03 electron. In our tests an imbalance of under 0.2 electron followed the gradient poorly.", "The gradients are those of the magnetic state, whose order, uneven filling of the orbitals or slight distortion can give a site a gradient or an asymmetry that the structure's symmetry forbids. Where it makes a site's atoms differ, the largest is given. Vzz runs from −2.42 to −2.21 at Si.", "The remaining notes are on the crystal's structure and ground state.", "Its volume ends 5% larger than in the measured structure from which it began, which is beyond the usual error.", "The crystal lies 21 meV per atom above another structure of this formula, one from the Materials Project in space group P6/mmm.", "In its magnetic order, a distortion strains the crystal by up to 0.5%, which is averaged out in the structure that is given.", "Spin–orbit coupling takes the ground state's density of states at the Fermi level from 0.47 to 0.96 per eV per atom. So large a change may come from a sharp peak, and is then unreliable."]}, "run_times": {"this_property": ["r²SCAN single point with electric field gradients, 2 runs (12 atoms, spin-polarised): 51 s (432 k-points) and 89 s (864 k-points) on 16 vCPUs (AMD EPYC).", "r²SCAN single point (12 atoms, 432 k-points, spin-polarised): 53 s on 16 vCPUs (AMD EPYC).", "Together these used 51 vCPU-minutes."]}}